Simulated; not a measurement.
{"formula": "Cu2CdSiS4", "space_group": "Pmn2_1", "property": "point defect", "of": {"defect": "Li on Cd's site"}, "method": {"name": "HSE06 supercell at one k-point, with the atoms held where r²SCAN left them after a search in PBEsol, and corrected for its size", "program": "VASP 6.6.1, with our DFT code for the band gap and the permittivities, and pydefect 0.10.1 for the correction", "known_error": "Only two deep acceptors' levels were checked, which were 0.06 and 0.13 eV deeper than measured."}, "notes": ["Charges from +1 to −1 were calculated, in a supercell of 64 atoms whose images lie 11.8 Å apart. There, at one mean-value k-point, away from Γ, VASP relaxed six defect structures with PBEsol, and then, with r²SCAN, the best at each charge that the defect held. A relaxation stops, often at its first step in the second functional, once it is predicted to gain under 4 meV more in the first or 8 meV in the second, and that gain is counted. One that runs out of steps may have up to 50 meV left. The size correction (after Kumagai and Oba) uses a static permittivity of 8.5 to 9.7 by axis.", "Only the nearest neighbours are listed, so longer bonds may be left out.", "A shallow level's depth isn't the hybrid's own, since the model takes its mass and permittivity from the study in r²SCAN.", "The remaining notes are on the crystal's structure and ground state.", "r²SCAN puts Cu's and Ag's filled d levels too high, so such a compound's gap is typically 0.6 to 1.1 eV too narrow, and can close."], "caution": "Some of these results are doubtful; see the notes after them.", "structure": {"cell": {"a": 7.611, "b": 6.44, "c": 6.239}, "sites": [["Cu", "4b", 0.2484, 0.1752, 0], ["Cd", "2a", 0, 0.3468, 0.4969], ["Si", "2a", 0, 0.6809, 0.9934], ["S", "2a", 0, 0.359, 0.9042], ["S", "2a", 0, 0.7086, 0.3361], ["S", "4b", 0.2238, 0.8405, 0.8653]], "relaxed_in": "r²SCAN", "starting_structure": "a calculated one from the Materials Project"}, "values": {"host_band_gap_eV": 2.33, "stable_charges": [0, -1], "transition_levels": [{"charges": "0/-1", "above_valence_band_eV": 0.13, "below_conduction_band_eV": 2.2, "kind": "shallow acceptor"}]}, "ground_state": {"method": "r²SCAN", "program": "our DFT code", "energy_above_hull_meV_per_atom": 0, "magnetic_order": "none"}, "notes_on_the_results": {"notes": ["VASP then ran HSE06 on two of the defect's structures and on the perfect cell, with the atoms held. Those are the states that were stable in r²SCAN or might become so, and the hybrid hasn't tested any other charge. The valence-band top is the perfect cell's highest level, moved by r²SCAN's step from its k-point to the true top, and the gap of 2.3 eV is HSE06's by our DFT code.", "As the Fermi level rises through the gap, the defect's charge goes from 0 to −1. (0/−1) is shallow: no deeper state of its hole was found, and a hydrogen-like model with a calculated band mass of 0.82 free-electron masses binds it by roughly 0.13 eV. No positive state was found to be stable in the gap.", "Counting from the valence-band top, the study from r²SCAN's energies, in the same gap, has (0/−1) shallow, about 0.13 eV from the valence-band top by a hydrogen-like model.", "At a charge of −1, it has 4 S at 2.45 to 2.49 Å, where Cd had 4 S at 2.55 Å.", "In HSE06 some of the charge is in a band at a charge of 0, so that state is left out.", "These further numbers aren't settled. A state at a charge of 0 isn't counted, since some of the charge is in a band. If it is counted, then by HSE06's own states, at 0 and −1, (0/−1) lies 0.19 eV above the valence-band top. The energy of so spread a hole depends on the cell. At its one k-point, the perfect crystal's highest filled level lies 0.13 eV below the valence-band top, and the hole gains up to 0.11 eV by exchange with itself."]}, "run_times": {"this_property": ["Our DFT code, r²SCAN single point (16 atoms, 36 k-points): 34 s on 4 vCPUs (Intel Xeon).", "Our DFT code, HSE06 single point with band energies (16 atoms, 54 k-points, bands at 1 k-point): 2.4 min on 16 vCPUs (Intel Xeon).", "Our DFT code, r²SCAN single point with band energies (16 atoms, 64 k-points, bands at 4 k-points): 17 s on 4 vCPUs (AMD EPYC).", "Our DFT code, r²SCAN DFPT Γ-point phonons, permittivity and Born charges with their ground state (16 atoms, 72 k-points, 72-point k-mesh for the density and further k-points of its own for the field's response): 86 s on 16 vCPUs (AMD EPYC).", "pydefect, finite-size charge corrections, 6 runs: 3 s each on 4 vCPUs (AMD EPYC), summing to 18 s.", "Its runs, timed or not, include those on the perfect crystal, and the semilocal search for the defect's structures."]}}